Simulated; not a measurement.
{"formula": "Sr6MgAg5", "space_group": "Immm", "property": "relaxed structure and formation energy", "method": {"name": "r²SCAN", "program": "dft", "known_error": "On alloys and other crystals with few anions or none in our tests, it missed measured formation enthalpies by 0.05 eV per atom and volumes by 1.5% on average. Its competing phases and elements may have used any of our builds. Put on one zero, their energies agreed within 0.13 meV per atom in nine of ten, but about one magnetic run in fifty ended in another state."}, "notes": ["A learned potential took the relaxation's first steps, and DFT finished it. No distortion of lower symmetry was looked for, except any that an order of spins or orbitals brings, so the crystal may be unstable against one.", "The hull is built from a list of measured and predicted phases of these elements, in the same method. Most of those were relaxed by a learned potential and then loosely by DFT, which in a few left the potential's cell as it was.", "In our tests the cohesive energies of 22 transition metals missed by 0.4 eV per atom on average, and a compound carries its elements' errors in proportion.", "The states at the Fermi level are averaged over about 0.1 eV.", "A label such as Sr1 counts that element's sites, in the structure's order.", "The formation energy is relative to fcc Sr (ferromagnetic in r²SCAN, unlike the real metal; the moments lower that metal by about 8 meV per Sr atom), hcp Mg and fcc Ag.", "Our list of phases has no other structure of this formula, so none was compared."], "values": {"formation_energy_eV_per_atom": -0.182, "energy_above_hull_meV_per_atom": 74, "cohesive_energy_eV_per_atom": 2.42, "band_gap_eV": 0.0, "states_at_fermi_level_per_eV_per_atom": 0.91, "unenhanced_sommerfeld_coefficient_mJ_per_K2_per_mol_of_atoms": 2.14, "density_g_per_cm3": 4.92, "volume_Å3_per_atom": 30.66, "magnetic_order": "none", "dimensions_of_bonding": 3, "is_polar": false, "nearest_neighbours_Å": {"Sr–Ag": 3.31, "Sr–Mg": 3.47}, "neighbours": {"Sr1": "6 Ag (2 at 3.31, 2 at 3.36 and 2 at 3.37 Å), 2 Mg at 3.47 Å and 5 Sr (1 at 3.77 and 4 at 3.99 Å)", "Sr2": "7 Ag at 3.37 to 3.49 Å, 1 Mg at 3.50 Å and 6 Sr at 3.84 to 4.04 Å", "Mg": "8 Sr (4 at 3.47 and 4 at 3.50 Å)", "Ag1": "8 Sr (4 at 3.36 and 4 at 3.45 Å)", "Ag2": "8 Sr (2 at 3.31, 4 at 3.45 and 2 at 3.49 Å)", "Ag3": "8 Sr (4 at 3.37 and 4 at 3.39 Å) [cube]"}, "shortest_distances_of_other_pairs_Å": {"Mg–Ag": 3.8, "Ag–Ag": 3.94}, "lowest_mixture_of_other_formulas": [{"formula": "SrAg", "space_group": "Pnma", "share_of_atoms": 0.667, "formation_energy_eV_per_atom": -0.289, "structure_is_from": "the Materials Project"}, {"formula": "Sr3Ag2", "space_group": "R-3", "share_of_atoms": 0.208, "formation_energy_eV_per_atom": -0.236, "structure_is_from": "the Materials Project"}, {"formula": "SrMg2", "space_group": "P6_3/mmc", "share_of_atoms": 0.125, "formation_energy_eV_per_atom": -0.111, "structure_is_from": "the Materials Project"}], "energy_above_that_mixture_meV_per_atom": 74}, "structure": {"cell": {"a": 5.573, "b": 7.918, "c": 16.676}, "sites": [["Sr", "4g", 0, 0.2619, 0], ["Sr", "8l", 0, 0.2446, 0.329], ["Mg", "2b", 0, 0.5, 0.5], ["Ag", "2c", 0.5, 0.5, 0], ["Ag", "4i", 0, 0, 0.155], ["Ag", "4j", 0.5, 0, 0.3327]], "relaxed_in": "r²SCAN", "before_relaxation": {"source": "a calculated one from the Alexandria database", "space_group": "Immm", "cell": {"a": 5.595, "b": 7.994, "c": 16.8}, "sites": [["Sr", "4g", 0, 0.2609, 0], ["Sr", "8l", 0, 0.2453, 0.3294], ["Mg", "2b", 0, 0.5, 0.5], ["Ag", "2c", 0.5, 0.5, 0], ["Ag", "4i", 0, 0, 0.1562], ["Ag", "4j", 0.5, 0, 0.3326]]}}, "notes_on_the_results": {"notes": ["No lower state came from starting with parallel spins. The first, coarse run had moments, which died in the relaxation."]}, "run_times": {"relaxation_and_ground_state": ["The learned potential PET-MAD, first guess at the structure, which DFT may not use (12 atoms): 21 s on 4 vCPUs (AMD EPYC).", "r²SCAN single point, 2 runs (12 atoms): 10 s (120 k-points, light settings) and 18 s (24 k-points, spin-polarised) on 4 vCPUs (AMD EPYC).", "r²SCAN single point, 3 runs (12 atoms): from 8 s (243 k-points) to 13 s (120 k-points, spin-polarised, light settings) on 16 vCPUs (AMD EPYC), summing to 32 s.", "r²SCAN relaxation, 2 runs (12 atoms, 120 k-points, spin-polarised, 4 steps): 17 to 21 s each on 16 vCPUs (AMD EPYC).", "r²SCAN single point with band energies (12 atoms, 135 k-points, bands at 120 k-points): 15 s on 16 vCPUs (AMD EPYC).", "Together these used 26 vCPU-minutes."]}}